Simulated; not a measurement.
{"formula": "MnGeO4", "space_group": "Cmmm", "property": "electric field gradients and quadrupole couplings", "method": {"name": "r²SCAN+U (U = 1.7 eV on Mn)", "program": "dft", "known_error": "In our tests on 74 crystals, none a known magnet or with a U, 83 quadrupole couplings lay typically 10% from the measured ones, but small ones can be far off, and in four salts with nearly degenerate d orbitals Fe's Mössbauer splittings were mostly 1.6 to 3 times too large."}, "notes": ["The gradients are for atoms at rest. Vzz is the tensor's principal value of largest size. A coupling is the size of eQVzz/h, for the isotope's tabulated quadrupole moment Q (Stone, IAEA, INDC(NDS)-0833, 2021). A site's number counts its element's sites in the structure's order.", "The gradients are those of the magnetic state, whose order, uneven filling of the orbitals or slight distortion can give a site a gradient or an asymmetry that the structure's symmetry forbids. Where it makes a site's atoms differ, the largest is given. An NQR line leaves out the hyperfine field of that order, which would split it.", "The remaining notes are on the crystal's structure and ground state.", "In our tests on oxides, the gap in r²SCAN with a U missed measured ones by 0.5 eV on average, and was about as often too wide as too narrow.", "r²SCAN+U can choose the wrong magnetic order, or give one to a crystal that really has none."], "structure": {"cell": {"a": 6.216, "b": 6.245, "c": 2.875}, "sites": [["Mn", "2a", 0, 0, 0], ["Ge", "2c", 0.5, 0, 0.5], ["O", "4g", 0.3064, 0, 0], ["O", "4j", 0, 0.1948, 0.5]], "relaxed_in": "r²SCAN+U (U = 1.7 eV on Mn)", "starting_structure": "a guess, made by putting other elements into another crystal's structure, and relaxing or resizing it with learned potentials"}, "values": {"sites": {"Mn": {"Vzz_1e21_V_per_m2": -1.17, "asymmetry": 0.25, "Vzz_axis": "along c", "isotope": "55Mn", "quadrupole_coupling_size_MHz": 9.37, "highest_NQR_line_MHz": 2.78}, "Ge": {"Vzz_1e21_V_per_m2": -3.48, "asymmetry": 0.56, "isotope": "73Ge", "quadrupole_coupling_size_MHz": 16.5, "highest_NQR_line_MHz": 2.68}, "O1": {"Vzz_1e21_V_per_m2": -12.8, "asymmetry": 0.11, "isotope": "17O", "quadrupole_coupling_size_MHz": 7.93, "highest_NQR_line_MHz": 2.37}, "O2": {"Vzz_1e21_V_per_m2": -12.1, "asymmetry": 0.3, "isotope": "17O", "quadrupole_coupling_size_MHz": 7.46, "highest_NQR_line_MHz": 2.2}}}, "ground_state": {"method": "r²SCAN+U", "program": "dft", "energy_above_hull_meV_per_atom": 0, "magnetic_order": "antiferromagnetic"}, "notes_on_the_results": {"notes": ["By Löwdin's projections, Mn's d orbitals hold 4.93 electrons, and dxy + dx²−y² − (dxz + dyz)/2 − dz² is +0.04, with z along the axis of Vzz. These counts move charge from anions to cations, so they compare only between sites with like neighbours, and to about 0.03 electron. A positive imbalance makes Vzz more positive, but uneven p orbitals, which aren't counted, often outweigh it."]}, "run_times": {"this_property": ["r²SCAN+U single point with electric field gradients (12 atoms, 330 k-points, spin-polarised): 19 s on 4 vCPUs (AMD EPYC).", "r²SCAN+U single point (12 atoms, 330 k-points, spin-polarised): 29 s on 4 vCPUs (AMD EPYC).", "Together these used 3.2 vCPU-minutes."]}}